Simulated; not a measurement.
{"formula": "Hf2Se3", "space_group": "P2_1/m", "property": "relaxed structure and formation energy", "method": {"name": "r²SCAN", "program": "dft", "known_error": "On compounds other than oxides and halides in our tests, it missed measured formation enthalpies by 0.06 eV per atom and volumes by 1.6% on average. Its competing phases and elements may have used any of our builds. Put on one zero, their energies agreed within 0.13 meV per atom in nine of ten, but about one magnetic run in fifty ended in another state."}, "notes": ["A learned potential took the relaxation's first steps, and DFT finished it. No distortion of lower symmetry was looked for, except any that an order of spins or orbitals brings, so the crystal may be unstable against one.", "The values with spin–orbit coupling rest on a further run, with no atom moved. All the others leave it out.", "The hull is built from a list of measured and predicted phases of these elements, in the same method. Most of those were relaxed by a learned potential and then loosely by DFT, which in a few left the potential's cell as it was.", "In our tests the cohesive energies of 22 transition metals missed by 0.4 eV per atom on average, and a compound carries its elements' errors in proportion.", "A label such as Hf1 counts that element's sites, in the structure's order.", "The formation energy is relative to hcp Hf and trigonal Se."], "caution": "Some of these results are doubtful; see the notes after them.", "structure": {"cell": {"a": 6.727, "b": 3.768, "c": 9.439, "beta": 103.69}, "sites": [["Hf", "2e", 0.1392, 0.25, 0.1564], ["Hf", "2e", 0.2828, 0.25, 0.5003], ["Se", "2e", 0.5266, 0.25, 0.3164], ["Se", "2e", 0.7517, 0.25, 0.0056], ["Se", "2e", 0.9707, 0.25, 0.6597]], "relaxed_in": "r²SCAN", "before_relaxation": {"source": "a calculated one from the Alexandria database", "space_group": "P2_1/m", "cell": {"a": 6.703, "b": 3.727, "c": 9.555, "beta": 103.63}, "sites": [["Hf", "2e", 0.1339, 0.25, 0.1524], ["Hf", "2e", 0.2847, 0.25, 0.5006], ["Se", "2e", 0.5239, 0.25, 0.3138], ["Se", "2e", 0.7454, 0.25, 0.0064], ["Se", "2e", 0.9736, 0.25, 0.661]]}}, "values": {"formation_energy_eV_per_atom": -1.429, "energy_above_hull_meV_per_atom": 36, "cohesive_energy_eV_per_atom": 5.49, "band_gap_eV": 0.0, "states_at_fermi_level_per_eV_per_atom": 0.11, "unenhanced_sommerfeld_coefficient_mJ_per_K2_per_mol_of_atoms": 0.27, "density_g_per_cm3": 8.49, "volume_Å3_per_atom": 23.24, "magnetic_order": "none", "formation_energy_with_spin_orbit_eV_per_atom": -1.426, "band_gap_with_spin_orbit_eV": 0.0, "states_at_fermi_level_with_spin_orbit_per_eV_per_atom": 0.11, "dimensions_of_bonding": 3, "is_polar": false, "nearest_neighbours_Å": {"Hf–Se": 2.64}, "neighbours": {"Hf1": "6 Se at 2.64 to 2.78 Å and 1 Hf at 3.16 Å [HfSe₆ octahedron, angles 85 to 94°]", "Hf2": "6 Se at 2.66 to 2.86 Å and 3 Hf (1 at 3.16 and 2 at 3.48 Å) [HfSe₆ octahedron, angles 81 to 98°]", "Se1": "4 Hf (1 at 2.66, 2 at 2.67 and 1 at 2.68 Å)", "Se2": "3 Hf (2 at 2.64 and 1 at 2.66 Å)", "Se3": "5 Hf (2 at 2.74, 2 at 2.78 and 1 at 2.86 Å)"}, "lowest_mixture_of_other_formulas": [{"formula": "HfSe2", "space_group": "P-3m1", "share_of_atoms": 0.6, "formation_energy_eV_per_atom": -1.554, "structure_is_from": "the Materials Project"}, {"formula": "HfSe", "space_group": "P-6m2", "share_of_atoms": 0.4, "formation_energy_eV_per_atom": -1.331, "structure_is_by_analogy": true}], "energy_above_that_mixture_meV_per_atom": 36}, "notes_on_the_results": {"notes": ["The states at the Fermi level are averaged over about 0.1 eV. Its bands overlap so little that this average may be what gives it most of them, so they and the Sommerfeld coefficient are only rough.", "Through its 6 Se, Hf1 shares a face with 1 Hf, edges with 4 Hf, and corners with 6 Hf (Hf–Se–Hf 126 to 132°). Through its 6 Se, Hf2 shares a face with 1 Hf, edges with 6 Hf, and corners with 6 Hf (Hf–Se–Hf 126 to 132°).", "Another structure of this formula, one from the Materials Project in space group Cc, lies 18 meV per atom below the crystal. That structure has a formation energy of −1.447 eV per atom and 22.6 Å³ per atom, and is listed with 20 atoms in its primitive cell. On its own mesh of k-points, that structure's gap is zero in r²SCAN.", "No lower state came from starting with parallel spins.", "It has no gap, as the valence and conduction bands overlap, by at least 0.09 eV.", "With spin–orbit coupling it has no gap, as the valence and conduction bands overlap by at least 0.08 eV. Without it there is none, as they overlap by at least 0.09 eV. The two overlaps come from different k-points, so a change in them needn't all be the coupling's.", "Its bands, in r²SCAN, touch or overlap only slightly, and that functional can close a real gap."]}, "run_times": {"relaxation_and_ground_state": ["The learned potential PET-MAD, first guess at the structure, which DFT may not use (10 atoms): 20 s on 4 vCPUs (AMD EPYC).", "r²SCAN single point, 2 runs (10 atoms): 18 s (36 k-points, spin-polarised) and 18 s (144 k-points, light settings) on 4 vCPUs (AMD EPYC).", "r²SCAN single point, 3 runs (10 atoms): from 10 s (144 k-points, spin-polarised, light settings) to 13 s (396 k-points) on 16 vCPUs (AMD EPYC), summing to 33 s.", "r²SCAN relaxation (10 atoms, 168 k-points, 8 steps): 21 s on 16 vCPUs (AMD EPYC).", "r²SCAN single point with band energies, 2 runs (10 atoms, 180 k-points): 11 s (bands at 32 k-points) and 21 s (bands at 270 k-points) on 16 vCPUs (AMD EPYC).", "r²SCAN single point with band energies (10 atoms, 180 k-points, bands at 15 k-points): 27 s on 4 vCPUs (AMD EPYC).", "r²SCAN single point with density of states (10 atoms, 80 k-points, 640-point k-mesh for the density of states): 16 s on 16 vCPUs (AMD EPYC).", "r²SCAN+SOC single point with density of states (10 atoms, 80 k-points, 640-point k-mesh for the density of states): 4.9 min on 16 vCPUs (AMD EPYC).", "r²SCAN+SOC single point with band energies (10 atoms, 80 k-points, bands at 16 k-points): 21 s on 16 vCPUs (AMD EPYC).", "Together these used 2.0 vCPU-hours."]}}